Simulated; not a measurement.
{"material": "YB₁₂ on ZnO(10-10)", "family": "contacts to zinc oxide and gallium oxide", "design": {"semiconductor": "ZnO", "face": "(10-10)", "contact": "YB12"}, "name": "YB₁₂ on ZnO(10-10)", "semiconductor": "ZnO", "semiconductor_face": "(10-10)", "contact": "YB12", "contact_structure": "relaxed from COD 2310102", "contact_space_group": "Fm-3m", "spin": "none, so any magnetic order is left out", "terminating_element": null, "segregated_element": null, "method": "Periodic cells of alternating semiconductor and contact, each with two interfaces and its own orientation of the contact, which takes the strain. The learned potential PET-MAD chose each cell's endings and arrangement. Our DFT code then relaxed all but the semiconductor's middle in r²SCAN (PAW, 480 eV). A barrier joins r²SCAN's Fermi level to the bulk's HSE06 band edges through the electrostatic potential in that middle, with spin–orbit coupling in the valence edge. It and the interface energy are means of the cell's two interfaces. The interface energy is against the bulk semiconductor and the strained contact, whose strain energy is the learned potential's, at the chemical potentials given, which are in the middle of any range that is left free, and against the pure element for any added atoms. That with no reservoir has each cell at the potentials that favour it least, of those that the two crystals allow. A relaxation has settled once its forces are under 0.12 eV/Å and the next step promises under 0.03 eV, or once they are under 0.35 eV/Å and two steps have gained under 0.03 eV.", "check_against_measurements": {"summary": "This method failed its comparison with measurements on such contacts. Against published electron barriers of 28 contacts on ZnO and β-Ga₂O₃, it was 0.57 eV off (root mean square), and 0.28 eV too low on average. The difference between two contacts was 0.75 eV off, which is worse than the 0.25 eV of predicting none, as it makes barriers vary with the metal far more than measured ones do. Compounds and interface energies are unchecked. That comparison came before the search was made to favour stoichiometric faces, and a rerun of most of its cases was still worse than predicting none. The calculated gaps of ZnO and β-Ga₂O₃ are only 2.50 and 4.19 eV, against a measured 3.35 (as quoted in Allen's thesis, University of Canterbury, 2008) and 4.88 (as quoted by Mock et al., Physical Review B 96, 245205, 2017), so hole barriers are probably too low. So these values are this method's, and aren't known to be a real contact's.", "properties": {}}, "notes": ["every interface is clean and at 0 K; the search lets the outer 3 to 4 Å of each crystal mix, which for a reactive metal can take up most or all of the contact, as that may be only 11 Å thick", "the search is short and can miss the lowest arrangement, and the barriers have no image lowering or band bending", "the k-mesh is shifted to leave out the zone's centre, so states at a band's very edge aren't sampled; a negative barrier means that the Fermi level lies in the band, and its size is rough", "VASP supplied the band edges' small steps from the k-mesh to the true extrema, and the spin–orbit shift", "in choosing the cells, any more or less O than a stoichiometric face has was priced at whichever end of the semiconductor's range of chemical potentials favours it least"], "caution": "Some of these results are doubtful; see the notes after them.", "electron_barrier_eV": -0.29, "hole_barrier_eV": 2.79, "hse06_band_gap_eV": 2.5, "interface_energy_J_per_m2": -0.41, "interface_energy_with_no_reservoir_J_per_m2": 1.59, "values_are": "means over the cells", "cells_without_a_result": 0, "barrier_standard_error_eV": 0.27, "barrier_standard_error_is": "from the 0.27 eV by which such a contact's cells usually scatter", "chemical_potentials_against_the_elements_eV": {"Zn": -1.64, "O": -1.64, "Y": -1.74, "B": -0.14}, "cells": [{"contact_face": "(111)", "contact_strains_percent": [5.9, -1.3], "area_angstrom2": 50.8, "formula": "B78O52Y10Zn48", "electron_barrier_eV": -0.29, "hole_barrier_eV": 2.79, "interface_energy_J_per_m2": -0.41, "rough_electron_barriers_at_the_semiconductors_upper_and_lower_faces_from_the_field_in_its_middle_eV": [-0.51, -0.07], "k_mesh": [6, 4, 1], "largest_force_eV_per_angstrom": 0.097, "relaxation_settled": true, "thickest_mixed_layer_angstrom": 1.8, "contact_atoms": 88, "contact_atoms_over_3.6_angstrom_from_the_semiconductors": 54, "structure_from_the_learned_potential": {"lattice_angstrom": [[0.0, 5.226, 0.0], [-9.716, 0.0, 0.0], [3.644, -1.658, 38.823]], "species": ["B", "B", "B", "B", "B", "B", "B", "B", "B", "B", "B", "B", "B", "B", "B", "B", "B", "B", "Y", "Y", "B", "B", "B", "B", "B", "B", "O", "Zn", "O", "Zn", "O", "Zn", "Y", "Zn", "O", "O", "O", "Zn", "O", "O", "O", "Zn", "Zn", "Zn", "Zn", "O", "Zn", "O", "Zn", "O", "O", "O", "O", "Zn", "Zn", "Zn", "Zn", "O", "Zn", "O", "Zn", "O", "Zn", "O", "Zn", "O", "Zn", "O", "Zn", "O", "Zn", "O", "Zn", "O", "Zn", "O", "Zn", "O", "Zn", "O", "Zn", "O", "Zn", "O", "Zn", "O", "Zn", "O", "Zn", "O", "Zn", "O", "Zn", "O", "Zn", "O", "Zn", "O", "Zn", "O", "Zn", "O", "Zn", "O", "Zn", "Zn", "Zn", "O", "O", "O", "O", "Zn", "O", "Zn", "Zn", "O", "Zn", "O", "Zn", "O", "Zn", "O", "O", "Zn", "Y", "O", "Y", "O", "O", "Y", "B", "B", "B", "B", "B", "B", "B", "B", "B", "B", "B", "B", "B", "B", "B", "B", "B", "B", "B", "B", "B", "B", "B", "B", "Y", "Y", "B", "B", "B", "B", "B", "B", "B", "B", "B", "B", "B", "B", "B", "B", "B", "B", "B", "B", "B", "B", "B", "B", "B", "B", "Y", "Y", "B", "B", "B", "B", "B", "B"], "cartesian_positions_angstrom": [[-7.222, 4.917, -16.489], [-2.366, 2.301, -16.557], [-3.948, 3.14, -16.535], [-5.612, 2.313, -16.461], [-8.803, 0.535, -16.426], [-0.76, 3.251, -16.388], [-5.593, 0.59, -16.453], [-0.748, 4.978, -16.354], [-3.967, 4.908, -16.331], [-8.828, 2.318, -16.402], [-7.254, 3.136, -16.44], [-2.4, 0.541, -16.353], [-4.934, 3.196, -15.03], [-6.629, 4.006, -15.013], [-1.75, 1.524, -15.014], [-9.897, 2.436, -14.939], [-5.124, 4.973, -14.951], [-9.79, 0.668, -14.899], [-2.338, 4.129, -14.302], [-7.186, 1.457, -14.374], [-4.344, 2.237, -13.752], [-7.79, 4.026, -13.76], [-9.38, 3.345, -13.603], [-2.816, 1.51, -13.597], [-4.711, 0.576, -13.502], [-9.191, 5.09, -13.429], [-4.777, 5.134, -12.29], [-10.408, 2.254, -12.211], [-2.228, 0.809, -12.513], [-5.293, 3.151, -12.182], [-9.297, 5.662, -12.023], [-7.849, 3.035, -11.947], [-1.538, 5.076, -10.664], [-8.144, 5.284, -10.324], [-4.862, 3.235, -10.23], [-1.539, 2.876, -10.416], [-8.142, 3.262, -10.095], [-4.888, 5.257, -10.314], [-6.519, 0.63, -9.432], [-0.016, 0.547, -9.261], [-3.223, 0.525, -9.411], [-3.254, 2.515, -9.394], [-9.713, 2.517, -9.183], [-6.45, 2.613, -9.275], [-0.001, 5.178, -7.364], [-3.219, 3.185, -7.554], [-6.485, 5.216, -7.489], [-9.731, 3.206, -7.4], [-3.243, 5.168, -7.478], [-6.469, 3.239, -7.444], [-4.856, 0.612, -6.59], [-8.079, 0.619, -6.544], [-1.651, 0.595, -6.542], [-1.658, 2.57, -6.501], [-8.076, 2.596, -6.492], [-4.832, 2.596, -6.536], [-4.859, 0.008, -4.67], [-4.853, 3.249, -4.697], [-1.624, -0.004, -4.638], [-1.623, 3.245, -4.678], [-8.093, 0.005, -4.642], [-8.096, 3.255, -4.665], [-6.478, 2.62, -3.74], [-6.478, 0.64, -3.74], [-3.239, 2.62, -3.74], [-3.239, 0.64, -3.74], [0.0, 2.62, -3.74], [0.0, 0.64, -3.74], [-3.239, 0.008, -1.87], [-3.239, 3.253, -1.87], [0.0, 0.008, -1.87], [0.0, 3.253, -1.87], [-6.478, 0.008, -1.87], [-6.478, 3.253, -1.87], [-4.858, 2.62, -0.935], [-4.858, 0.64, -0.935], [-1.619, 2.62, -0.935], [-1.619, 0.64, -0.935], [-8.097, 2.62, -0.935], [-8.097, 0.64, -0.935], [-1.619, 0.008, 0.935], [-1.619, 3.253, 0.935], [-8.097, 0.008, 0.935], [-8.097, 3.253, 0.935], [-4.858, 0.008, 0.935], [-4.858, 3.253, 0.935], [-3.239, 2.62, 1.87], [-3.239, 0.64, 1.87], [0.0, 2.62, 1.87], [0.0, 0.64, 1.87], [-6.478, 2.62, 1.87], [-6.478, 0.64, 1.87], [0.0, 0.008, 3.74], [0.0, 3.253, 3.74], [-6.478, 0.008, 3.74], [-6.478, 3.253, 3.74], [-3.239, 0.008, 3.74], [-3.239, 3.253, 3.74], [-1.612, 2.613, 4.629], [-1.6, 0.641, 4.653], [-8.102, 2.617, 4.665], [-8.108, 0.628, 4.734], [-4.863, 2.623, 4.644], [-4.87, 0.644, 4.675], [-1.468, 5.156, 6.435], [-4.943, 5.212, 6.496], [-8.153, 5.196, 6.564], [-1.549, 3.195, 6.546], [-8.146, 3.219, 6.584], [-4.887, 3.23, 6.569], [-3.159, 0.577, 7.191], [-3.222, 2.518, 7.308], [-6.558, 0.62, 7.515], [-6.517, 2.605, 7.48], [-9.71, 2.574, 7.574], [-0.029, 0.573, 7.699], [-3.104, 4.927, 8.846], [-3.116, 3.067, 9.238], [-6.376, 5.187, 9.332], [-6.51, 3.241, 9.378], [-0.075, 5.102, 9.498], [-0.014, 3.168, 9.481], [-4.594, 0.56, 9.645], [-4.823, 2.476, 10.197], [-1.695, 2.397, 10.816], [-2.088, 0.147, 10.805], [-8.02, 2.73, 11.014], [-9.314, 0.911, 11.137], [-6.602, 0.986, 11.269], [-4.247, 5.12, 11.699], [-1.618, 5.09, 12.183], [-4.426, 2.297, 12.35], [-9.583, 0.291, 12.453], [-0.522, 3.87, 12.436], [-6.164, 1.598, 12.502], [-5.742, 3.314, 12.472], [-8.793, 4.048, 13.425], [-7.121, 3.162, 13.502], [-2.23, 4.088, 13.569], [-3.903, 3.255, 13.724], [-3.829, 1.442, 13.754], [-2.301, 0.618, 13.648], [-0.624, 1.412, 13.926], [-8.713, 0.6, 13.952], [-0.596, 3.173, 13.953], [-5.529, 0.646, 13.922], [-5.539, 4.161, 13.948], [-7.172, 1.45, 13.941], [-4.814, 1.565, 15.258], [-9.52, 4.212, 15.173], [-6.462, 2.491, 15.212], [-1.567, 5.035, 15.11], [-4.843, 3.315, 15.301], [0.011, 0.694, 15.382], [-2.17, 2.368, 15.907], [-6.964, 5.056, 16.028], [-4.217, 0.712, 16.609], [-8.995, 3.383, 16.594], [-2.634, 5.022, 16.58], [-7.48, 2.459, 16.65], [-4.28, 4.16, 16.666], [-9.186, 1.614, 16.716], [-5.316, 0.616, 18.027], [-0.457, 3.217, 17.93], [-2.046, 4.059, 17.974], [-6.888, 1.475, 18.027], [-3.693, 1.53, 18.101], [-8.557, 4.174, 18.134], [-3.695, 3.252, 18.113], [-8.549, 0.684, 18.154], [-5.326, 4.071, 18.146], [-0.479, 1.467, 18.169], [-2.045, 0.607, 18.133], [-6.904, 3.234, 18.216], [-3.02, 4.18, 19.498], [-7.831, 1.641, 19.533], [-4.701, 5.006, 19.534], [0.153, 2.451, 19.519], [-3.13, 0.713, 19.563], [-8.012, 3.391, 19.615], [-0.415, 5.018, 20.234], [-5.215, 2.405, 20.26], [-2.49, 3.336, 20.889], [-7.27, 0.786, 20.919], [-0.913, 2.452, 20.93], [-5.753, 4.996, 20.956], [-2.56, 1.564, 20.926], [-7.468, 4.248, 20.995]]}, "structure_relaxed_in_r2scan": {"lattice_angstrom": [[0.0, 5.226, 0.0], [-9.716, 0.0, 0.0], [3.558, -1.733, 38.93]], "species": ["B", "B", "B", "B", "B", "B", "B", "B", "B", "B", "B", "B", "B", "B", "B", "B", "B", "B", "Y", "Y", "B", "B", "B", "B", "B", "B", "O", "Zn", "O", "Zn", "O", "Zn", "Y", "Zn", "O", "O", "O", "Zn", "O", "O", "O", "Zn", "Zn", "Zn", "Zn", "O", "Zn", "O", "Zn", "O", "O", "O", "O", "Zn", "Zn", "Zn", "Zn", "O", "Zn", "O", "Zn", "O", "Zn", "O", "Zn", "O", "Zn", "O", "Zn", "O", "Zn", "O", "Zn", "O", "Zn", "O", "Zn", "O", "Zn", "O", "Zn", "O", "Zn", "O", "Zn", "O", "Zn", "O", "Zn", "O", "Zn", "O", "Zn", "O", "Zn", "O", "Zn", "O", "Zn", "O", "Zn", "O", "Zn", "O", "Zn", "Zn", "Zn", "O", "O", "O", "O", "Zn", "O", "Zn", "Zn", "O", "Zn", "O", "Zn", "O", "Zn", "O", "O", "Zn", "Y", "O", "Y", "O", "O", "Y", "B", "B", "B", "B", "B", "B", "B", "B", "B", "B", "B", "B", "B", "B", "B", "B", "B", "B", "B", "B", "B", "B", "B", "B", "Y", "Y", "B", "B", "B", "B", "B", "B", "B", "B", "B", "B", "B", "B", "B", "B", "B", "B", "B", "B", "B", "B", "B", "B", "B", "B", "Y", "Y", "B", "B", "B", "B", "B", "B"], "cartesian_positions_angstrom": [[-7.208, 4.952, -16.466], [-2.335, 2.312, -16.566], [-3.926, 3.151, -16.541], [-5.6, 2.339, -16.432], [-8.792, 0.57, -16.429], [-0.721, 3.278, -16.441], [-5.59, 0.614, -16.435], [-0.721, 4.998, -16.405], [-3.962, 4.91, -16.315], [-8.803, 2.343, -16.407], [-7.218, 3.173, -16.477], [-2.36, 0.551, -16.345], [-4.87, 3.256, -15.029], [-6.606, 4.022, -15.029], [-1.728, 1.55, -15.02], [-9.894, 2.482, -14.975], [-5.107, 5.013, -14.941], [-9.782, 0.706, -14.91], [-2.29, 4.138, -14.312], [-7.191, 1.496, -14.355], [-4.284, 2.288, -13.735], [-7.777, 4.066, -13.78], [-9.399, 3.39, -13.626], [-2.768, 1.562, -13.59], [-4.709, 0.629, -13.499], [-9.165, 5.132, -13.452], [-4.814, 5.175, -12.298], [-10.429, 2.28, -12.22], [-2.225, 0.797, -12.519], [-5.333, 3.201, -12.182], [-9.259, 5.711, -12.03], [-7.898, 3.088, -11.938], [-1.531, 5.085, -10.697], [-8.136, 5.314, -10.338], [-4.876, 3.279, -10.213], [-1.545, 2.898, -10.397], [-8.161, 3.299, -10.07], [-4.888, 5.299, -10.345], [-6.519, 0.658, -9.426], [-0.019, 0.562, -9.263], [-3.216, 0.538, -9.418], [-3.267, 2.524, -9.423], [-9.729, 2.524, -9.181], [-6.46, 2.645, -9.288], [-0.006, 5.183, -7.385], [-3.224, 3.191, -7.552], [-6.486, 5.225, -7.51], [-9.738, 3.213, -7.384], [-3.246, 5.174, -7.51], [-6.476, 3.25, -7.434], [-4.856, 0.617, -6.589], [-8.083, 0.624, -6.542], [-1.657, 0.597, -6.54], [-1.669, 2.572, -6.507], [-8.081, 2.6, -6.498], [-4.835, 2.603, -6.549], [-4.858, 0.01, -4.684], [-4.853, 3.249, -4.694], [-1.624, -0.004, -4.65], [-1.624, 3.245, -4.671], [-8.092, 0.006, -4.654], [-8.097, 3.256, -4.658], [-6.478, 2.62, -3.74], [-6.478, 0.64, -3.74], [-3.239, 2.62, -3.74], [-3.239, 0.64, -3.74], [0.0, 2.62, -3.74], [0.0, 0.64, -3.74], [-3.239, 0.008, -1.87], [-3.239, 3.253, -1.87], [0.0, 0.008, -1.87], [0.0, 3.253, -1.87], [-6.478, 0.008, -1.87], [-6.478, 3.253, -1.87], [-4.858, 2.62, -0.935], [-4.858, 0.64, -0.935], [-1.619, 2.62, -0.935], [-1.619, 0.64, -0.935], [-8.097, 2.62, -0.935], [-8.097, 0.64, -0.935], [-1.619, 0.008, 0.935], [-1.619, 3.253, 0.935], [-8.097, 0.008, 0.935], [-8.097, 3.253, 0.935], [-4.858, 0.008, 0.935], [-4.858, 3.253, 0.935], [-3.239, 2.62, 1.87], [-3.239, 0.64, 1.87], [0.0, 2.62, 1.87], [0.0, 0.64, 1.87], [-6.478, 2.62, 1.87], [-6.478, 0.64, 1.87], [0.0, 0.008, 3.74], [0.0, 3.253, 3.74], [-6.478, 0.008, 3.74], [-6.478, 3.253, 3.74], [-3.239, 0.008, 3.74], [-3.239, 3.253, 3.74], [-1.611, 2.619, 4.647], [-1.6, 0.647, 4.64], [-8.1, 2.616, 4.674], [-8.105, 0.627, 4.728], [-4.864, 2.63, 4.661], [-4.87, 0.652, 4.66], [-1.463, 5.187, 6.445], [-4.932, 5.236, 6.497], [-8.128, 5.205, 6.581], [-1.543, 3.224, 6.546], [-8.125, 3.228, 6.572], [-4.887, 3.254, 6.567], [-3.157, 0.636, 7.185], [-3.22, 2.577, 7.341], [-6.531, 0.622, 7.543], [-6.509, 2.608, 7.504], [-9.694, 2.586, 7.562], [-0.013, 0.584, 7.7], [-3.092, 5.033, 8.866], [-3.12, 3.187, 9.258], [-6.286, 5.168, 9.364], [-6.518, 3.246, 9.38], [0.008, 5.113, 9.504], [0.041, 3.179, 9.463], [-4.546, 0.631, 9.725], [-4.809, 2.529, 10.309], [-1.664, 2.505, 10.753], [-2.076, 0.362, 11.108], [-7.984, 2.766, 11.042], [-9.139, 0.822, 11.12], [-6.524, 1.067, 11.372], [-4.223, 5.17, 11.8], [-1.503, 5.366, 12.445], [-4.403, 2.384, 12.457], [-9.445, 0.272, 12.454], [-0.512, 3.922, 12.473], [-6.128, 1.659, 12.604], [-5.807, 3.366, 12.496], [-8.797, 4.05, 13.537], [-7.128, 3.181, 13.62], [-2.199, 4.127, 13.704], [-3.845, 3.298, 13.819], [-3.861, 1.492, 13.899], [-2.312, 0.612, 13.892], [-0.598, 1.42, 13.786], [-8.706, 0.648, 13.994], [-0.59, 3.148, 13.972], [-5.506, 0.654, 14.005], [-5.516, 4.171, 14.01], [-7.142, 1.473, 14.044], [-4.845, 1.539, 15.393], [-9.612, 4.143, 15.266], [-6.497, 2.477, 15.342], [-1.628, 4.927, 15.282], [-4.87, 3.295, 15.377], [-0.066, 0.65, 15.373], [-2.195, 2.336, 16.05], [-6.98, 5.024, 16.109], [-4.262, 0.659, 16.734], [-9.076, 3.341, 16.688], [-2.671, 4.935, 16.712], [-7.538, 2.427, 16.738], [-4.304, 4.108, 16.757], [-9.241, 1.571, 16.748], [-5.353, 0.613, 18.166], [-0.497, 3.227, 18.083], [-2.085, 4.058, 18.164], [-6.941, 1.464, 18.13], [-3.732, 1.506, 18.204], [-8.586, 4.163, 18.188], [-3.728, 3.214, 18.204], [-8.59, 0.651, 18.18], [-5.366, 4.059, 18.222], [-0.518, 1.456, 18.23], [-2.097, 0.614, 18.182], [-6.961, 3.222, 18.299], [-3.129, 4.097, 19.639], [-7.927, 1.598, 19.607], [-4.772, 4.967, 19.654], [0.079, 2.404, 19.623], [-3.154, 0.642, 19.654], [-8.095, 3.36, 19.687], [-0.482, 4.991, 20.311], [-5.25, 2.356, 20.349], [-2.571, 3.263, 21.016], [-7.365, 0.741, 20.993], [-0.973, 2.393, 21.023], [-5.825, 4.966, 21.046], [-2.591, 1.48, 21.014], [-7.551, 4.207, 21.079]]}}], "notes_on_the_results": {"notes": ["in cell 1 one or more of the contact's atoms have at least four O neighbours, as in their oxide, which the mixed layer's thickness can miss; the barrier is that of this reacted interface", "at electron barriers under 0.37 eV the Fermi level is inside r²SCAN's own conduction band, whose electrons may hold the barrier up", "in its cell the two crystals have mixed, so the interface isn't abrupt: the barrier there is that of the mixed layer found, and not of the contact's own crystal and face, and the interface energy includes the heat of that reaction, as far as this thin cell and short search let it go", "the search could add or remove atoms at the chemical potentials given, as if from a reservoir, and the interface energy includes what that gained; had the two crystals been their only source, with pure elements left over, the same cells would give 1.59 J/m², or less if those elements reacted in turn"]}, "run_times": ["structure search with the learned potential PET-MAD (188 atoms): 636 s on 16 vCPUs (AMD EPYC).", "r²SCAN relaxation in our DFT code (188 atoms): 466 s on 16 vCPUs (Intel Xeon).", "r²SCAN single point in our DFT code (188 atoms): 699 s on 16 vCPUs (AMD EPYC)."]}